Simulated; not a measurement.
{"formula": "Y2O3", "space_group": "Ia-3", "property": "each d shell's own U and V, and the gap and moments with them", "method": {"name": "linear response for U and V in r²SCAN, starting from the crystal as relaxed in r²SCAN", "program": "dft", "settings": {"element": "Y"}, "run_in": "r²SCAN+U+V", "as_run": ["The DFT code calculated U and V by linear response in r²SCAN, without spin and with no atom moved, and repeated that until they were self-consistent."], "by_quantity": ["band gap: r²SCAN with its own U and V"], "in_general": "U, the repulsion within a d shell, and V, that with the ligands' p shells, come from their occupations' response to shifted levels, self-consistently in r²SCAN, on the ground state's structure and magnetic order. A U belongs to its functional and orbitals, here the 2+ ions'. Gaps missed measured ones by 0.4 eV on average in chlorides, bromides and chalcogenides, and 1 in oxides. MnF₂'s is over 3 eV too narrow. The DFT code calculates the states, their responses and each U and V. Our own scripts take means, gaps and orbitals' shares from its outputs, and the middle of any V that it gives only as a range.", "caveats": ["U and V are calculated, but the orbitals on which they act were chosen here partly for giving gaps nearer to some measured ones, perhaps including this crystal's."]}, "notes": ["The DFT code calculated U and V by linear response in r²SCAN, without spin and with no atom moved, and repeated that until they were self-consistent."], "values": {"mean_U_by_linear_response_in_r²SCAN_in_eV": 2.75, "mean_V_to_the_ligands_by_linear_response_in_r²SCAN_in_eV": 0.83, "band_gap_by_r²SCAN+U+V_in_eV": 4.75, "band_gap_by_r²SCAN+U_with_its_own_U_and_no_V_in_eV": 4.61, "largest_moment_of_an_atom_by_r²SCAN+U+V_in_μB": 0}, "structure": {"cell": {"a": 10.61}, "sites": [["Y", "8a", 0, 0, 0], ["Y", "24d", 0.2825, 0, 0.25], ["O", "48e", 0.0983, 0.1408, 0.6299]], "relaxed_in": "r²SCAN", "starting_structure": "a measured one from the Crystallography Open Database"}, "notes_on_the_results": {"notes": ["U: Y1 2.81 and Y2 2.72 eV. V: Y–O 0.88 eV at 2.25 Å and 0.75 eV at 2.34 Å, with 0.85 eV at lengths between.", "Raising the d levels of one Y atom drives electrons out of its shell at 0.169 per eV with the potential held, and at 0.119 once the other electrons have responded, on average over the Y atoms. U is roughly the difference of those two rates' reciprocals.", "Occupations of the natural d orbitals, out of 1: Y1, 1.22 electrons, 0.18 × 2, 0.08 × 3 of each spin; Y2, 1.25 electrons, 0.17 × 2, 0.11, 0.09 × 2 of each spin.", "Band gap: U and V give 4.75 eV, the same U alone gives 4.61 eV, and plain r²SCAN gives 4.67 eV.", "Within 0.3 eV of the k-mesh's band edges, the valence band is 95% O p and 3% Y d, and the conduction band 11% Y d, 3% O p and 86% other orbitals. Here d is counted on the 2+ ions' orbitals, and the other orbitals are all the rest, such as s bands and the other cations' empty shells."]}, "run_times": {"this_calculation": ["r²SCAN+U+V self-consistent Hubbard parameters by DFPT with ground states and bands (40 atoms, 2×2×2 k-mesh, 1×1×1 q-mesh): 6.2 min on 32 vCPUs (AMD EPYC)."]}}